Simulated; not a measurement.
{"formula": "Ba6Te2Se3S", "space_group": "C2/m", "property": "surface energy and band edges", "of": {"face": "(5 1 2)", "termination": "Ba2TeSe (out of Ba6Te2Se3S), with Ba4TeSe2S (out of Ba6Te2Se3S) at 2.36 Å and Ba6Te2Se3S at 4.72 Å beneath it as cut"}, "method": {"name": "r²SCAN+rVV10 on a slab, with HSE06 for the band edges that are marked so", "program": "dft", "known_error": "In our tests on ten faces, ionisation energies were on average 0.4 eV off in HSE06 and 0.8 in r²SCAN, and up to 1.1 and 1.7 too low (MgO), and seven faces' affinities 0.3 and 0.4 eV off on average, and up to 0.9 and 1.2; the surface energy is untested."}, "notes": ["The band edges are the crystal's own, and leave out the face's states in the gap.", "The cut isn't flat, but goes round some atoms.", "The cut breaks 6.3 Ba–Se (3.27 to 3.41 Å), 5.2 Ba–Te (3.42 to 3.45 Å) and 1.0 Ba–S (3.31 Å) bonds per nm², for the two new faces together.", "The slab is bare and stoichiometric. A learned potential (PET-OMat) chose its cut and starting positions, from which r²SCAN+rVV10 relaxed it, with its middle held. A reconstruction may have been missed.", "The remaining notes are on the crystal's structure and ground state.", "The gap in r²SCAN+rVV10 is typically 20 to 30% too narrow, by our tests.", "With spin–orbit coupling a gap in r²SCAN+rVV10 is usually too narrow, so it needn't be nearer the real one than the gap without."], "structure": {"cell": {"a": 20.69, "b": 4.741, "c": 9.51, "beta": 103.29}, "sites": [["Ba", "4i", 0.1621, 0, 0.0928], ["Ba", "4i", 0.1635, 0, 0.5714], ["Ba", "4i", 0.4968, 0, 0.7406], ["Te", "4i", 0.3336, 0, 0.1673], ["Se", "2a", 0, 0, 0], ["Se", "4i", 0.3327, 0, 0.6639], ["S", "2c", 0, 0, 0.5]], "relaxed_in": "r²SCAN+rVV10", "starting_structure": "a calculated one from the Alexandria database", "slab": {"atoms": 96, "thickness_A": 19.0, "surface_cell": {"a": 13.43, "b": 15.73, "gamma": 64.9}}}, "values": {"surface_energy_J_per_m2": 0.57, "ionisation_energy_eV": 4.63, "electron_affinity_eV": 2.62, "ionisation_energy_hse06_eV": 4.86, "electron_affinity_hse06_eV": 2.41, "gap_at_face_eV": 1.89, "filled_surface_states_above_valence_top_eV": 0.12, "tensile_surface_stress_averaged_over_directions_N_per_m": 0.3, "outer_atoms_move_out_from_slab_middle_A": {"Ba": -0.22, "Te": 0.04, "Se": -0.22}}, "ground_state": {"method": "r²SCAN+rVV10", "program": "dft", "energy_above_hull_meV_per_atom": 27, "magnetic_order": "none"}, "notes_on_the_results": {"notes": ["The values leave out spin–orbit coupling, which takes the crystal's gap from 2.01 to 1.82 eV, and can move both band edges."]}, "run_times": {"this_property": ["The learned potential PET-OMat, first guess at the structure, which DFT may not use (12 atoms): 15 s on 4 vCPUs (AMD EPYC).", "The learned potential PET-OMat, screening and relaxations of candidate slabs, 3 runs (at most 128 atoms): from 36 s (1 face) to 5.0 min (17 faces) on 16 vCPUs (AMD EPYC), summing to 6.5 min.", "r²SCAN+rVV10 relaxation in a fixed cell, 6 runs (cell with vacuum): from 16 s (24 atoms, 8 k-points, 4 steps) to 2.1 min (96 atoms, 4 k-points, 5 steps) on 16 vCPUs, summing to 6.3 min.", "r²SCAN+rVV10 single point, 8 runs (cell with vacuum): from 12 s (48 atoms, 2 k-points) to 66 s (96 atoms, 4 k-points) on 16 vCPUs (AMD EPYC), summing to 4.0 min.", "r²SCAN+rVV10 single point, 4 runs: from 18 s (12 atoms, 32 k-points) to 47 s (12 atoms, 44 k-points) on 4 vCPUs (Intel Xeon), summing to 2.0 min.", "r²SCAN+rVV10 single point with band energies, 3 runs (cell with vacuum): from 90 s (36 atoms, 15 k-points, bands at 18 k-points) to 7.5 min (96 atoms, 4 k-points, bands at 14 k-points) on 16 vCPUs (Intel Xeon), summing to 12 min.", "r²SCAN+rVV10 single point with band energies, 2 runs (12 atoms, bands at 1 k-point): 20 s (25 k-points) and 24 s (30 k-points) on 4 vCPUs (Intel Xeon).", "HSE06 single point with band energies (12 atoms, 30 k-points, bands at 2 k-points): 25 s on 16 vCPUs (AMD EPYC).", "HSE06 single point, 3 runs (cell with vacuum): from 35 s (24 atoms, 6 k-points) to 71 s (60 atoms, 1 k-point) on 16 vCPUs (AMD EPYC), summing to 2.7 min.", "Together these used 8.6 vCPU-hours.", "These runs were for 3 cuts of its faces together."]}}